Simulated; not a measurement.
{"step": "SiHI3* → SiHI2* + I*", "face": "NiSi(111)", "about": "Part of a network of reactions for the thermal atomic layer deposition of NiSi on itself. The slab was cut from the crystal at rev-vdW-DF2's lattice (a = 5.156, b = 3.364, c = 5.600 Å), and is 8.2 Å thick, with its lowest 57% of atoms held and Ni and Si outermost. In rev-vdW-DF2 it had the lowest surface energy, by only 1 to 3%, of 39 endings of 9 low-index faces that aren't polar, each in its smallest cell, at chemical potentials midway between those of the film's equilibria with its two neighbouring solids. In rev-vdW-DF2's tests of this slab with Cl, CO and an adatom, a finer k-mesh than the energies' moved an energy of adsorption by up to 0.01 eV (0.8%), a wider cell (where the site was the same) by 0.009 eV (0.7%), and more held layers by 0.03 eV (2.3%), where the percentages are of those energies' mean size.", "method": "Plane-wave PAW DFT in our DFT code. rev-vdW-DF2 made the structures and vibrations, from starts that learned potentials proposed, and r²SCAN+rVV10, optB88-vdW and RPBE are single points on those structures. optB88-vdW is close kin to rev-vdW-DF2, so their agreement shows little, and RPBE has no dispersion, so it binds large fragments too weakly. A star marks what is adsorbed. Each fragment is alone in its cell on a clean face, where a film that grows is crowded and rough. Energies are electronic, with no zero-point energy unless they say so. The slab is Ni42Si48, with its lowest 51 atoms held, in a cell of 1.16 nm² by 25 Å, with a dipole correction. Its k-mesh is 2×2 shifted for structures and 3×3 shifted for energies, which are extrapolated from a Gaussian smearing of 0.2 eV. Each energy had a search for lower electronic states. rev-vdW-DF2's also tested for a magnet, and the other methods have spin only where it found one. Wavenumbers are with the slab held still, so by the reduced mass the stretch of a bond to one of its atoms is too low, by up to about half where that atom is much the lighter. Reactants and products are each at their lowest found, and apart, from runs that aren't among those timed here. For a metal complex that any cycle doses, a whole silane, H2, O2, O3 and N2O, that is only among the forms in which it lands from the gas. Free molecules and solids were relaxed in rev-vdW-DF2 too, in cells and meshes of their own, and each method has one cutoff for them and the slab. Atoms count as bonded within 1.22 times the sum of their covalent radii plus 0.1 Å, and hollows of different stacking aren't told apart.", "search": "The learned potential PET-MAD began 18 scans and 40 guesses with the bonds half made, and refined the lowest, which it also tried at 24 other places. Another learned potential climbed from 32 copies of the lowest tops. DFT tried 3 of the lowest paths, and a lower one may exist. Moves between sites and conformers are taken to be faster than the step. One calculator jumped between all these structures, which is the likely cause of any warning on its trajectory's energy.", "known_errors": ["Against 15 barriers of small molecules on Ru, Rh, Ir and NiAl, derived from measurements (three are those of functionals that match molecular beams, one of them RPBE), the mean absolute error was 0.41 eV (46% of the mean size) in rev-vdW-DF2, 0.50 (55%) in r²SCAN+rVV10, 0.35 (39%) in optB88-vdW and 0.16 (18%) in RPBE. On average rev-vdW-DF2 put the 7 from the gas 0.56 eV (77%) too low, the 5 splittings on the surface 0.29 eV (31%) too low and the 3 recombinations 0.28 eV (22%) too high. In rev-vdW-DF2, 29 differences between them of over 0.2 eV (0.87 on average) were 58% off, and 86% had the right sign. So rev-vdW-DF2 missed our pass mark (0.2 eV and 25%, with differences under 50% off and 85% right in sign). RPBE met it. Trends between faces are barely tested. No measured case had a halogen, a precursor or a large ligand, or was on Mo or a silicide.", "A random 162 steps were searched again on PET-MAD alone, about three times as hard and from another seed. In rev-vdW-DF2 its top was over 0.1 eV lower (about 14% of a typical barrier) in 24, and that much higher in 11. Only 10 of the lower ones were converged saddles that lead to the products, and those were at most 0.5 eV lower.", "As a test of the program alone, VASP made r²SCAN+rVV10 single points on the same structures for 1099 steps of smaller fragments without spin. Its barriers differed from our DFT code's by a mean 0.004 eV (0.6% of their mean size), and by at most 0.03."], "outcome": "The top is a saddle that was converged on DFT's forces, with a negative curvature along its mode. DFT relaxations from its two sides gave the structures before and after it. Those could stop at 0.05 eV/Å, so either may be a shelf and no true minimum. The saddle's mode hardly changes the reacting Si–I distance, so it's mainly another motion, such as a turn, a slide or an approach to the slab.", "top_above_the_reactants_eV": {"rev-vdW-DF2": 0.08, "r²SCAN+rVV10": 0.09, "optB88-vdW": 0.12, "RPBE": 0.19, "range": "0.11 eV, 92% of their mean size (0.04 eV without RPBE)"}, "top_above_the_free_molecule_eV": {"rev-vdW-DF2": -0.72, "r²SCAN+rVV10": -0.73, "optB88-vdW": -0.74, "RPBE": 0.45, "range": "1.19 eV, 180% of their mean size (0.02 eV without RPBE)", "signs": "differ, but only by RPBE's"}, "reaction_energy_eV": {"rev-vdW-DF2": -1.64, "r²SCAN+rVV10": -1.83, "optB88-vdW": -1.6, "RPBE": -1.43, "range": "0.40 eV, 25% of their mean size (0.23 eV without RPBE)", "signs": "agree"}, "rates": {"about": "By transition-state theory, at kT/h over the highest in free energy of the top and the two sides, with no tunnelling, diffusion or count of equivalent paths. Where two fragments meet, a constant is per site, and is to be multiplied by both coverages. The adsorbate's atoms vibrate harmonically on a rigid slab, with imaginary modes and those under 50 cm⁻¹ raised to that, which understates the entropy of what is loosely bound.", "°C": [200, 300, 400], "forward": {"rev-vdW-DF2_zero_point_change_to_the_top_eV": -0.01, "rev-vdW-DF2_prefactor_over_the_top_at_300_°C_per_s": "3.2e+12", "log10_rate_constant_per_s": {"rev-vdW-DF2": [11.8, 11.9, 12.0], "r²SCAN+rVV10": [11.7, 11.8, 12.0], "optB88-vdW": [11.3, 11.5, 11.7], "RPBE": [10.6, 11.0, 11.2], "range": [1.2, 0.9, 0.8], "range_without_RPBE": [0.5, 0.4, 0.3]}}, "backward": {"rev-vdW-DF2_zero_point_change_to_the_top_eV": -0.04, "rev-vdW-DF2_prefactor_over_the_top_at_300_°C_per_s": "4.9e+12", "log10_rate_constant_per_s": {"rev-vdW-DF2": [-5.2, -2.1, 0.1], "r²SCAN+rVV10": [-7.4, -3.9, -1.4], "optB88-vdW": [-5.2, -2.1, 0.1], "RPBE": [-4.1, -1.2, 0.9], "range": [3.3, 2.7, 2.3], "range_without_RPBE": [2.2, 1.8, 1.5]}}, "from_the_gas": {"about": "Of an ideal gas that is trapped at every collision, and then either leaves or takes this step, on 15 sites a nm².", "collisions_per_site_and_s_at_10_Pa": [4000.0, 3600.0, 3300.0], "log10_chance_per_collision": {"rev-vdW-DF2": [0.0, 0.0, -0.1], "r²SCAN+rVV10": [0.0, 0.0, -0.1], "optB88-vdW": [0.0, 0.0, 0.0], "RPBE": [-9.6, -8.6, -7.9], "range": [9.6, 8.6, 7.9], "range_without_RPBE": [0.0, 0.0, 0.1]}}}, "in_rev-vdW-DF2": {"apart": {"SiHI3*": "I to 1 Si", "I*": "I to 1 Si", "SiHI2*": "Si to 1 Ni; I to 1 Si"}, "along_the_path": {"before": {"eV_against_the_top_on_the_structures_mesh": -0.08, "parting_Si2–I4_Å": 2.56, "bonded": "I to 1 Si"}, "top": {"eV_against_the_top_on_the_structures_mesh": 0.0, "parting_Si2–I4_Å": 2.6, "bonded": "Si to 1 Ni; H to 1 Ni; I to 1 Si"}, "after": {"eV_against_the_top_on_the_structures_mesh": -1.24, "parting_Si2–I4_Å": 4.34, "bonded": "Si to 1 Ni and 1 Si; H to 1 Ni and 1 Si; I to 1 Si"}}, "at_the_top": {"bonds_to_the_slab_Å": {"Si2–Ni(s)": [2.8], "H3–Ni(s)": [1.63], "I4–Si(s)": [2.84]}, "own_bonds_Å": {"I1–Si2": 2.48, "Si2–H3": 1.61, "Si2–I4": 2.6, "Si2–I5": 2.5}, "bader_charge_e": -0.1, "bader_charges_e": {"I1": -0.4, "Si2": 1.4, "H3": -0.46, "I4": -0.31, "I5": -0.34}, "work_function_eV": {"clean": 4.92, "with_it": 4.64}, "d_band_centre_of_the_bonded_atoms_when_clean_eV": -2.02, "largest_move_of_a_slab_atom_Å": 0.15, "wavenumbers_cm-1": "87i 15 20 24 41 52 62 64 75 153 309 350 398 1090 1452", "structure_Å": "I1 0.00 0.00 4.54; Si2 0.61 1.45 2.62; H3 -0.05 0.62 1.41; I4 -0.96 3.52 2.62; I5 2.98 2.23 2.83; Ni(s) 0.38 0.96 -0.13; Si(s) -0.19 3.25 -0.10"}}, "notes": ["SiHI3* is taken as it lands from the gas, with no full bond from its Si to the slab. A form with one may be much lower, and may be the one in which it lands on another face.", "Past the top further bonds part, to give SiI2* + H* + I*, so the path doesn't end at the equation's products, and any backward rate follows only from detailed balance.", "In RPBE the reactant lies above the free molecule at this structure, so that method's rates here mean little."], "run_times": ["a search for a fragment's poses with the learned potential PET-MAD (95 atoms): 490 s on 16 vCPUs (AMD EPYC).", "a search for a step's saddles with the learned potential PET-MAD (95 atoms): 1,178 s on 16 vCPUs (AMD EPYC).", "rev-vdW-DF2 search for a saddle and its ends in our DFT code, with the learned potential PET-MAD choosing the steps, 2 runs (95 atoms): 297 to 1,961 s each on 16 vCPUs (AMD EPYC).", "rev-vdW-DF2 relaxation of a slab in our DFT code (90 atoms): 40 s on 16 vCPUs (AMD EPYC).", "rev-vdW-DF2 single point on a slab in our DFT code, with a search for lower electronic states, 3 runs (90 to 95 atoms): 27 to 292 s each on 16 vCPUs (AMD EPYC).", "r²SCAN+rVV10 single point on a slab in our DFT code, with a search for lower electronic states, 2 runs (90 to 95 atoms): 126 to 432 s each on 16 vCPUs (AMD EPYC, Intel Xeon).", "optB88-vdW single point on a slab in our DFT code, with a search for lower electronic states, 2 runs (90 to 95 atoms): 44 to 92 s each on 16 vCPUs (AMD EPYC, Intel Xeon).", "RPBE single point on a slab in our DFT code, with a search for lower electronic states, 2 runs (90 to 95 atoms): 29 to 68 s each on 16 vCPUs (AMD EPYC, Intel Xeon).", "searches for saddles and their ends with a learned potential, and not DFT (95 atoms): 6 s on one shared H100.", "rev-vdW-DF2 force constants of an adsorbate by finite differences in our DFT code (95 atoms): 548 s on 16 vCPUs (Intel Xeon)."]}